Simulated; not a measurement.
{"material": "amorphous Zn₀.₉Hf₀.₁O₀.₆₇N₀.₂₉ on GaN", "family": "amorphous insulators on GaN and silicon carbide", "design": {"channel": "GaN", "host": "Zn", "guest": "Hf", "share": 0.1, "nitrogen": 0.3}, "what": "one cell of amorphous Zn₀.₉Hf₀.₁O₀.₆₇N₀.₂₉", "formula": "Hf7Zn63N20O47", "method": "Quenched from the melt with the learned potential PET-MAD, which also gave the vibrations, and relaxed with its cell in r²SCAN (our DFT code). The gap with vibrations is from one snapshot, so its difference from the gap at rest is noisy. A gap is at Γ. It passes over one filled level for every 20 anions, and up to as many empty ones that are spread over fewer than ten atoms. The optical permittivity is from r²SCAN in VASP.", "check_against_measurements": {"summary": "Barriers for holes were compared with 18 photoemission values from three groups, mostly of simple oxides on GaN. A change of insulator within one group's values was 0.63 eV off, against 1.03 eV for predicting no change, but among the metal oxides alone it was hardly better than predicting no change. Barriers for electrons failed the same check (1.6 eV off, no better than no change), and oxynitrides, the interface's own dipole and the other properties are unchecked.", "properties": {"barrier for holes": {"bar": "missed, with an error in a change of 0.63 eV, where 0.5 was allowed and predicting no change gives 1.03", "least_change_taken_as_resolved": "0.65 eV"}}, "failed": {"barrier for electrons": "an error in a change of 1.63 eV, against a bar of 0.50 and 1.60 for predicting no change"}}, "known_limit": "Against 12 measured cases on GaN and SiC, ten of this method's conduction edges were within about 0.8 eV, as often high as low. MgO's was about 3 eV too low, and that of an oxide of Al and Ti 1.5 eV too high. So a change in the barrier for electrons between insulators was no better than predicting none.", "caveats": ["By our own rule, a cell is partly crystallised if its cations' strongest Bragg peak is over half a perfect crystal's. Glassy ones have 0.15 to 0.4 of it, and some lie between.", "The hybrid's gaps of these glasses can miss those of real films by about 2 eV either way. Silica's is 9.9 eV against a measured 8.9 (Afanas'ev and Stesmans, 2000), and MgO's barriers on GaN are 2.3 eV for holes and 0.1 for electrons, against a measured 1.2 and 2.8 (Supardan and colleagues, 2019)."], "quench_ps": 15.6, "partly_crystallised": false, "density_g_cm3": 5.76, "optical_permittivity_zz": 4.852, "gap_ev": {"r2scan": 1.281, "hse06": 2.239, "dielectric_dependent_pbe0": 2.598, "dielectric_dependent_pbe0_with_vibrations": 2.425}, "cations": {"Hf": {"anions_around": 5.0, "median_bond_angstrom": 2.085}, "Zn": {"anions_around": 3.603, "median_bond_angstrom": 1.982}}, "largest_force_left_ev_angstrom": 0.022, "structure_from_learned_potential": {"lattice_angstrom": [[12.357, 0.0, 0.0], [0.0, 12.357, 0.0], [0.0, 0.0, 12.357]], "sites_fractional": [["O", 0.3231, 0.6416, 0.1662], ["Zn", 0.2119, 0.1314, 0.1142], ["O", 0.1891, 0.1372, 0.2648], ["Zn", 0.2747, 0.9574, 0.9226], ["O", 0.7203, 0.5824, 0.6618], ["O", 0.3721, 0.0751, 0.4261], ["O", 0.3156, 0.124, 0.7104], ["O", 0.4333, 0.891, 0.2413], ["O", 0.6707, 0.3238, 0.5931], ["N", 0.5702, 0.2126, 0.9806], ["Zn", 0.8377, 0.7782, 0.9114], ["O", 0.7832, 0.5399, 0.9608], ["Zn", 0.329, 0.4271, 0.9998], ["Zn", 0.3293, 0.1822, 0.3208], ["Hf", 0.0536, 0.5693, 0.9074], ["Zn", 0.335, 0.3571, 0.1916], ["N", 0.8663, 0.3475, 0.7682], ["Zn", 0.3501, 0.7136, 0.9917], ["N", 0.469, 0.6775, 0.8967], ["Zn", 0.2448, 0.6586, 0.3902], ["O", 0.5002, 0.2632, 0.737], ["Zn", 0.0269, 0.5991, 0.4423], ["Zn", 0.8217, 0.7644, 0.3659], ["Zn", 0.1445, 0.6384, 0.6597], ["Zn", 0.293, 0.5942, 0.842], ["Zn", 0.3886, 0.968, 0.1204], ["Zn", 0.4432, 0.033, 0.7458], ["N", 0.3169, 0.4341, 0.8525], ["Zn", 0.8749, 0.5935, 0.0727], ["O", 0.0351, 0.3945, 0.9244], ["Zn", 0.464, 0.4177, 0.8013], ["Zn", 0.8299, 0.0092, 0.0008], ["O", 0.0521, 0.9863, 0.4101], ["Zn", 0.1128, 0.1417, 0.3963], ["Zn", 0.5775, 0.8933, 0.588], ["N", 0.2305, 0.8157, 0.3571], ["Zn", 0.8288, 0.5851, 0.5622], ["N", 0.7001, 0.0317, 0.0943], ["Zn", 0.991, 0.0757, 0.5733], ["Zn", 0.3535, 0.9122, 0.3974], ["O", 0.3559, 0.5759, 0.4491], ["N", 0.856, 0.1867, 0.9946], ["Zn", 0.0837, 0.062, 0.9558], ["O", 0.073, 0.3115, 0.4113], ["O", 0.5298, 0.05, 0.6099], ["O", 0.4271, 0.2173, 0.2008], ["N", 0.7991, 0.3435, 0.3781], ["O", 0.8663, 0.1134, 0.2776], ["O", 0.9415, 0.8279, 0.2882], ["O", 0.8515, 0.935, 0.864], ["Zn", 0.1987, 0.4252, 0.7494], ["Zn", 0.0952, 0.8026, 0.285], ["N", 0.4521, 0.4237, 0.1028], ["Zn", 0.3366, 0.5274, 0.5968], ["Zn", 0.6282, 0.4562, 0.6694], ["Zn", 0.9307, 0.3452, 0.4611], ["Zn", 0.598, 0.0216, 0.9856], ["O", 0.2614, 0.9111, 0.5757], ["Hf", 0.1579, 0.5968, 0.1454], ["Hf", 0.9566, 0.2615, 0.8833], ["Zn", 0.1709, 0.2993, 0.5361], ["O", 0.5749, 0.9762, 0.8443], ["Zn", 0.304, 0.7944, 0.2105], ["O", 0.7308, 0.8738, 0.6462], ["Zn", 0.6619, 0.3618, 0.4429], ["O", 0.3674, 0.9067, 0.8041], ["N", 0.6056, 0.4574, 0.8662], ["N", 0.1406, 0.1436, 0.5569], ["Hf", 0.6277, 0.6127, 0.9387], ["Hf", 0.8125, 0.3986, 0.2264], ["O", 0.6607, 0.0982, 0.3792], ["N", 0.2693, 0.3804, 0.6149], ["O", 0.5076, 0.8928, 0.4481], ["Zn", 0.5595, 0.3718, 0.9936], ["Zn", 0.7624, 0.4305, 0.8504], ["O", 0.0204, 0.5414, 0.0751], ["Zn", 0.9449, 0.8329, 0.1235], ["Zn", 0.3576, 0.2746, 0.6817], ["N", 0.0785, 0.5286, 0.7442], ["N", 0.0023, 0.9243, 0.6296], ["O", 0.0911, 0.7538, 0.1346], ["O", 0.8056, 0.5578, 0.2157], ["O", 0.9554, 0.9922, 0.1135], ["O", 0.537, 0.3827, 0.3639], ["Zn", 0.076, 0.3574, 0.0746], ["Zn", 0.4603, 0.5744, 0.1357], ["N", 0.0837, 0.1911, 0.0436], ["Zn", 0.8742, 0.8465, 0.5952], ["O", 0.9473, 0.3259, 0.1752], ["Zn", 0.943, 0.9833, 0.2981], ["Zn", 0.1251, 0.7887, 0.9703], ["N", 0.3262, 0.071, 0.0276], ["Zn", 0.5074, 0.8272, 0.8455], ["Zn", 0.7162, 0.6891, 0.1748], ["Zn", 0.6816, 0.7281, 0.7018], ["Zn", 0.4047, 0.4441, 0.3999], ["Zn", 0.6996, 0.0529, 0.2412], ["O", 0.7123, 0.1389, 0.7381], ["O", 0.5948, 0.6369, 0.0962], ["Zn", 0.7951, 0.1814, 0.4055], ["Hf", 0.1201, 0.8738, 0.5117], ["Zn", 0.5284, 0.0571, 0.4452], ["Zn", 0.5934, 0.1902, 0.6274], ["Zn", 0.2862, 0.0721, 0.558], ["Zn", 0.562, 0.8465, 0.3115], ["Zn", 0.5425, 0.3289, 0.2176], ["O", 0.303, 0.8446, 0.0547], ["N", 0.1202, 0.5764, 0.3151], ["Zn", 0.9593, 0.4477, 0.6939], ["O", 0.828, 0.7483, 0.072], ["Zn", 0.1516, 0.424, 0.3376], ["O", 0.1035, 0.7126, 0.5289], ["Zn", 0.8063, 0.247, 0.6631], ["O", 0.9477, 0.4904, 0.5335], ["Zn", 0.3152, 0.8141, 0.6903], ["O", 0.6943, 0.7856, 0.2921], ["O", 0.6964, 0.7359, 0.8589], ["O", 0.53, 0.7815, 0.6862], ["O", 0.2925, 0.3479, 0.3417], ["Zn", 0.6071, 0.1966, 0.836], ["N", 0.2956, 0.6602, 0.6949], ["Zn", 0.7281, 0.982, 0.7685], ["O", 0.0407, 0.1488, 0.8064], ["O", 0.2081, 0.4311, 0.1215], ["N", 0.1181, 0.9266, 0.8981], ["Hf", 0.9456, 0.1632, 0.1294], ["O", 0.8738, 0.7187, 0.4986], ["O", 0.8844, 0.1867, 0.5395], ["Zn", 0.4597, 0.6473, 0.7318], ["Zn", 0.1599, 0.1391, 0.7163], ["O", 0.9753, 0.7063, 0.8953], ["O", 0.4831, 0.5082, 0.6646], ["Zn", 0.7088, 0.1989, 0.0569], ["Zn", 0.4394, 0.171, 0.0463], ["N", 0.1943, 0.6381, 0.9637], ["O", 0.6882, 0.3256, 0.1565], ["Zn", 0.0097, 0.9258, 0.7867]]}, "structure_after_r2scan": {"lattice_angstrom": [[12.599, 0.186, 0.3], [0.186, 11.797, -0.016], [0.3, -0.016, 12.424]], "sites_fractional": [["O", 0.3118, 0.6487, 0.1627], ["Zn", 0.2011, 0.1478, 0.1114], ["O", 0.1997, 0.1177, 0.2613], ["Zn", 0.2727, 0.9843, 0.9171], ["O", 0.7157, 0.5823, 0.643], ["O", 0.3711, 0.0755, 0.4257], ["O", 0.3017, 0.1374, 0.7006], ["O", 0.4263, 0.8928, 0.2348], ["O", 0.6758, 0.3271, 0.605], ["N", 0.5785, 0.2137, 0.9801], ["Zn", 0.838, 0.7795, 0.9026], ["O", 0.755, 0.514, 0.0059], ["Zn", 0.3109, 0.4212, 0.0046], ["Zn", 0.3326, 0.1697, 0.3052], ["Hf", 0.0622, 0.5567, 0.9024], ["Zn", 0.3945, 0.3636, 0.205], ["N", 0.8692, 0.353, 0.7729], ["Zn", 0.3478, 0.7112, 0.9976], ["N", 0.4703, 0.6884, 0.9012], ["Zn", 0.2548, 0.6491, 0.3823], ["O", 0.4933, 0.2329, 0.7435], ["Zn", 0.0275, 0.6015, 0.447], ["Zn", 0.8225, 0.7248, 0.3396], ["Zn", 0.1571, 0.6406, 0.6618], ["Zn", 0.2935, 0.5903, 0.8399], ["Zn", 0.3803, 0.9787, 0.1173], ["Zn", 0.4403, 0.0634, 0.7387], ["N", 0.3163, 0.4216, 0.8516], ["Zn", 0.8739, 0.5981, 0.0463], ["O", 0.0357, 0.3886, 0.9262], ["Zn", 0.4652, 0.4065, 0.8084], ["Zn", 0.8255, 0.012, 0.9934], ["O", 0.0512, 0.9915, 0.4151], ["Zn", 0.1183, 0.1461, 0.3905], ["Zn", 0.5797, 0.8855, 0.5796], ["N", 0.2243, 0.8165, 0.3601], ["Zn", 0.8282, 0.5685, 0.5487], ["N", 0.7025, 0.0287, 0.0995], ["Zn", 0.9879, 0.0803, 0.5663], ["Zn", 0.3517, 0.9069, 0.399], ["O", 0.3701, 0.5702, 0.4353], ["N", 0.8446, 0.1953, 0.9951], ["Zn", 0.0683, 0.044, 0.9808], ["O", 0.0788, 0.3178, 0.3957], ["O", 0.5363, 0.0495, 0.6025], ["O", 0.4518, 0.201, 0.2047], ["N", 0.7938, 0.3648, 0.3841], ["O", 0.8577, 0.101, 0.2803], ["O", 0.9398, 0.8213, 0.2879], ["O", 0.8556, 0.9347, 0.8563], ["Zn", 0.2202, 0.4192, 0.7333], ["Zn", 0.0886, 0.7748, 0.2949], ["N", 0.4417, 0.4416, 0.083], ["Zn", 0.3571, 0.5546, 0.5888], ["Zn", 0.6321, 0.4599, 0.6928], ["Zn", 0.9332, 0.3437, 0.4491], ["Zn", 0.6096, 0.0072, 0.9929], ["O", 0.2589, 0.9154, 0.5779], ["Hf", 0.1529, 0.5973, 0.1409], ["Hf", 0.9523, 0.2576, 0.8841], ["Zn", 0.1715, 0.3141, 0.5247], ["O", 0.5903, 0.9788, 0.8487], ["Zn", 0.2875, 0.8096, 0.2103], ["O", 0.7369, 0.8683, 0.6346], ["Zn", 0.657, 0.375, 0.4586], ["O", 0.375, 0.9308, 0.8021], ["N", 0.6061, 0.4594, 0.8611], ["N", 0.1316, 0.1569, 0.5547], ["Hf", 0.617, 0.6163, 0.9479], ["Hf", 0.7917, 0.4214, 0.2316], ["O", 0.6486, 0.1109, 0.3625], ["N", 0.29, 0.3878, 0.5843], ["O", 0.5051, 0.8842, 0.4441], ["Zn", 0.5575, 0.3752, 0.9964], ["Zn", 0.7629, 0.4271, 0.8695], ["O", 0.0153, 0.545, 0.0777], ["Zn", 0.946, 0.8319, 0.1266], ["Zn", 0.3712, 0.2808, 0.665], ["N", 0.0941, 0.5184, 0.7397], ["N", 0.9991, 0.9239, 0.6268], ["O", 0.0914, 0.7636, 0.1332], ["O", 0.7896, 0.5941, 0.2446], ["O", 0.9503, 0.9928, 0.0934], ["O", 0.5262, 0.3375, 0.4065], ["Zn", 0.0589, 0.3626, 0.083], ["Zn", 0.4559, 0.5884, 0.1433], ["N", 0.0663, 0.1907, 0.0539], ["Zn", 0.8827, 0.8363, 0.5807], ["O", 0.9227, 0.3376, 0.1797], ["Zn", 0.9424, 0.9772, 0.3197], ["Zn", 0.1486, 0.8002, 0.9793], ["N", 0.3236, 0.0917, 0.0252], ["Zn", 0.5052, 0.8425, 0.8458], ["Zn", 0.7102, 0.7204, 0.1631], ["Zn", 0.6866, 0.7272, 0.7041], ["Zn", 0.3874, 0.4037, 0.4405], ["Zn", 0.7159, 0.0045, 0.2485], ["O", 0.722, 0.1363, 0.73], ["O", 0.5841, 0.6642, 0.106], ["Zn", 0.7855, 0.1907, 0.3998], ["Hf", 0.1267, 0.8738, 0.5118], ["Zn", 0.5234, 0.0582, 0.4439], ["Zn", 0.6067, 0.1868, 0.6264], ["Zn", 0.2778, 0.083, 0.5525], ["Zn", 0.5551, 0.8507, 0.2991], ["Zn", 0.5752, 0.2415, 0.283], ["O", 0.2931, 0.8548, 0.0544], ["N", 0.1204, 0.588, 0.3136], ["Zn", 0.9684, 0.4499, 0.696], ["O", 0.829, 0.7597, 0.065], ["Zn", 0.1636, 0.4203, 0.3064], ["O", 0.1054, 0.7091, 0.5361], ["Zn", 0.8123, 0.2564, 0.6623], ["O", 0.9581, 0.4816, 0.5384], ["Zn", 0.3167, 0.832, 0.6986], ["O", 0.7039, 0.8324, 0.2847], ["O", 0.7035, 0.7196, 0.8607], ["O", 0.5374, 0.7831, 0.6916], ["O", 0.3014, 0.3422, 0.3262], ["Zn", 0.6189, 0.1811, 0.8382], ["N", 0.3027, 0.6711, 0.6998], ["Zn", 0.7375, 0.9746, 0.7581], ["O", 0.0271, 0.135, 0.8007], ["O", 0.1951, 0.4237, 0.1271], ["N", 0.1256, 0.9284, 0.8891], ["Hf", 0.9237, 0.1678, 0.1319], ["O", 0.881, 0.7043, 0.4796], ["O", 0.8801, 0.1932, 0.5274], ["Zn", 0.4648, 0.6487, 0.7419], ["Zn", 0.1497, 0.1457, 0.7124], ["O", 0.941, 0.6569, 0.8894], ["O", 0.4829, 0.5026, 0.6704], ["Zn", 0.6993, 0.2014, 0.0712], ["Zn", 0.4462, 0.1741, 0.0403], ["N", 0.1945, 0.6362, 0.9625], ["O", 0.6793, 0.3201, 0.1867], ["Zn", 0.015, 0.9423, 0.7817]]}, "run_times": ["r²SCAN and HSE06 on the channel's crystal in our DFT code (4 atoms): 11 s on 16 vCPUs (Intel Xeon).", "melt, quench and vibrations of the glass with PET-MAD, 6 runs (137 atoms): 4,224 to 4,928 s each on 4 vCPUs (AMD EPYC).", "r²SCAN relaxation of the glass in our DFT code, 6 runs (137 atoms): 368 to 1,154 s each on 16 vCPUs (AMD EPYC, Intel Xeon).", "levels of the glass in our DFT code, once with HSE06 and twice with dielectric-dependent PBE0, 6 runs (137 atoms): 830 to 1,463 s each on 16 vCPUs (AMD EPYC, Intel Xeon).", "melt and quench of the insulator on the channel with PET-MAD, 10 runs (325 atoms): 1,208 to 3,700 s each on 16 vCPUs (AMD EPYC).", "r²SCAN relaxation of the stack in our DFT code, 10 runs (415 atoms): 531 to 834 s each on 16 vCPUs (AMD EPYC)."]}